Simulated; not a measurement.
{"material": "TaB₂ on ZnO(10-10)", "family": "contacts to zinc oxide and gallium oxide", "design": {"semiconductor": "ZnO", "face": "(10-10)", "contact": "TaB2"}, "name": "TaB₂ on ZnO(10-10)", "semiconductor": "ZnO", "semiconductor_face": "(10-10)", "contact": "TaB2", "contact_structure": "AlB₂ type", "contact_space_group": "P6/mmm", "spin": "none, so any magnetic order is left out", "terminating_element": null, "segregated_element": null, "method": "Periodic cells of alternating semiconductor and contact, each with two interfaces and its own orientation of the contact, which takes the strain. The learned potential PET-MAD chose each cell's endings and arrangement. Our DFT code then relaxed all but the semiconductor's middle in r²SCAN (PAW, 480 eV). A barrier joins r²SCAN's Fermi level to the bulk's HSE06 band edges through the electrostatic potential in that middle, with spin–orbit coupling in the valence edge. It and the interface energy are means of the cell's two interfaces. The interface energy is against the bulk semiconductor and the strained contact, whose strain energy is the learned potential's, at the chemical potentials given, which are in the middle of any range that is left free, and against the pure element for any added atoms. That with no reservoir has each cell at the potentials that favour it least, of those that the two crystals allow. A relaxation has settled once its forces are under 0.12 eV/Å and the next step promises under 0.03 eV, or once they are under 0.35 eV/Å and two steps have gained under 0.03 eV.", "check_against_measurements": {"summary": "This method failed its comparison with measurements on such contacts. Against published electron barriers of 28 contacts on ZnO and β-Ga₂O₃, it was 0.57 eV off (root mean square), and 0.28 eV too low on average. The difference between two contacts was 0.75 eV off, which is worse than the 0.25 eV of predicting none, as it makes barriers vary with the metal far more than measured ones do. Compounds and interface energies are unchecked. That comparison came before the search was made to favour stoichiometric faces, and a rerun of most of its cases was still worse than predicting none. The calculated gaps of ZnO and β-Ga₂O₃ are only 2.50 and 4.19 eV, against a measured 3.35 (as quoted in Allen's thesis, University of Canterbury, 2008) and 4.88 (as quoted by Mock et al., Physical Review B 96, 245205, 2017), so hole barriers are probably too low. So these values are this method's, and aren't known to be a real contact's.", "properties": {}}, "notes": ["with one cell, the barrier is that of the arrangement found, and another search could give a different one", "every interface is clean and at 0 K; the search lets the outer 3 to 4 Å of each crystal mix, which for a reactive metal can take up most or all of the contact, as that may be only 11 Å thick", "the search is short and can miss the lowest arrangement, and the barriers have no image lowering or band bending", "the k-mesh is shifted to leave out the zone's centre, so states at a band's very edge aren't sampled; a negative barrier means that the Fermi level lies in the band, and its size is rough", "VASP supplied the band edges' small steps from the k-mesh to the true extrema, and the spin–orbit shift", "in choosing the cells, any more or less O than a stoichiometric face has was priced at whichever end of the semiconductor's range of chemical potentials favours it least"], "caution": "Some of these results are doubtful; see the notes after them.", "electron_barrier_eV": -0.05, "hole_barrier_eV": 2.55, "hse06_band_gap_eV": 2.5, "interface_energy_J_per_m2": 0.17, "interface_energy_with_no_reservoir_J_per_m2": 1.28, "values_are": "means over the cells", "cells_without_a_result": 0, "barrier_standard_error_eV": 0.27, "barrier_standard_error_is": "from the 0.27 eV by which such a contact's cells usually scatter", "chemical_potentials_against_the_elements_eV": {"Zn": -1.64, "O": -1.64, "Ta": -1.02, "B": -0.51}, "cells": [{"contact_face": "(11-20)", "contact_strains_percent": [-2.0, -2.4], "area_angstrom2": 33.8, "formula": "B30O33Ta18Zn32", "electron_barrier_eV": -0.05, "hole_barrier_eV": 2.55, "interface_energy_J_per_m2": 0.17, "k_mesh": [6, 6, 1], "largest_force_eV_per_angstrom": 0.054, "relaxation_settled": true, "thickest_mixed_layer_angstrom": 0.0, "contact_atoms": 48, "contact_atoms_over_3.6_angstrom_from_the_semiconductors": 32, "structure_from_the_learned_potential": {"lattice_angstrom": [[3.239, 5.226, 0.0], [-3.239, 5.226, 0.0], [0.005, -3.145, 36.567]], "species": ["Ta", "Ta", "B", "B", "B", "B", "B", "B", "B", "B", "Ta", "Ta", "Ta", "Ta", "O", "Zn", "Zn", "O", "O", "O", "O", "Zn", "Zn", "Zn", "O", "O", "Zn", "O", "O", "Zn", "Zn", "O", "O", "Zn", "Zn", "Zn", "O", "Zn", "O", "Zn", "O", "Zn", "O", "Zn", "O", "Zn", "O", "Zn", "O", "Zn", "O", "Zn", "O", "Zn", "O", "Zn", "O", "Zn", "O", "Zn", "O", "Zn", "O", "Zn", "O", "Zn", "O", "O", "O", "Zn", "Zn", "Zn", "Zn", "O", "O", "O", "O", "Zn", "Zn", "B", "B", "Ta", "Ta", "Ta", "Ta", "B", "B", "B", "B", "B", "B", "B", "B", "Ta", "Ta", "Ta", "Ta", "B", "B", "B", "B", "Ta", "Ta", "B", "B", "B", "B", "Ta", "Ta", "B", "B", "B", "B"], "cartesian_positions_angstrom": [[-0.004, 5.618, -16.408], [-0.005, 0.394, -16.411], [1.614, 3.87, -16.389], [-1.625, 3.87, -16.388], [-1.626, 7.359, -16.376], [1.616, 7.359, -16.376], [1.609, 4.748, -14.875], [-1.621, 4.748, -14.874], [-1.628, 6.495, -14.83], [1.616, 6.495, -14.83], [-0.005, 8.231, -14.818], [-0.004, 3.02, -14.806], [-0.004, 5.568, -13.401], [-0.005, 0.334, -13.383], [-0.005, 8.721, -12.752], [-1.359, 2.787, -12.194], [1.344, 2.783, -12.197], [-1.569, 5.822, -12.065], [1.561, 5.824, -12.065], [-1.589, 3.196, -10.295], [1.58, 3.194, -10.299], [1.608, 5.166, -10.169], [-1.614, 5.168, -10.168], [-0.004, 7.81, -9.385], [-0.004, 0.584, -9.323], [-0.003, 5.833, -9.311], [-0.004, 2.561, -9.295], [-0.002, 8.439, -7.519], [-0.001, 3.229, -7.471], [-0.002, 10.415, -7.42], [-0.002, 5.208, -7.419], [-1.625, 5.847, -6.534], [1.621, 5.848, -6.534], [-1.612, 7.827, -6.534], [1.609, 7.827, -6.534], [1.619, 5.226, -4.648], [1.621, 3.246, -4.684], [-1.62, 5.226, -4.648], [-1.621, 3.246, -4.684], [0.0, 2.62, -3.74], [0.0, 0.64, -3.74], [0.0, 7.846, -3.74], [0.0, 5.866, -3.74], [0.0, 0.008, -1.87], [0.0, 8.479, -1.87], [0.0, 5.233, -1.87], [0.0, 3.253, -1.87], [1.619, 2.62, -0.935], [-1.619, 5.866, -0.935], [-1.619, 2.62, -0.935], [1.619, 5.866, -0.935], [-1.619, 5.233, 0.935], [-1.619, 3.253, 0.935], [1.619, 5.233, 0.935], [1.619, 3.253, 0.935], [0.0, 7.846, 1.87], [0.0, 5.866, 1.87], [0.0, 2.62, 1.87], [0.0, 0.64, 1.87], [0.0, 5.233, 3.74], [0.0, 3.253, 3.74], [0.0, 0.008, 3.74], [0.0, 8.479, 3.74], [-1.619, 2.604, 4.624], [1.619, 5.851, 4.71], [1.62, 2.604, 4.624], [-1.62, 5.851, 4.71], [1.622, 3.246, 6.493], [-1.617, 3.246, 6.493], [1.62, 5.22, 6.577], [-1.619, 5.22, 6.577], [0.002, 7.812, 7.35], [0.002, 2.587, 7.35], [0.0, 0.628, 7.557], [0.0, 5.854, 7.557], [0.008, 8.589, 9.149], [0.008, 3.364, 9.149], [0.004, 0.092, 9.451], [0.004, 5.318, 9.451], [1.623, 6.107, 10.783], [-1.616, 6.107, 10.783], [0.003, 2.536, 10.836], [0.003, 7.762, 10.836], [0.003, 5.116, 12.35], [0.003, 10.341, 12.351], [-1.618, 6.848, 12.347], [1.621, 6.848, 12.347], [1.622, 3.37, 12.351], [-1.617, 3.37, 12.351], [-1.619, 4.216, 13.902], [1.62, 4.216, 13.902], [1.62, 5.957, 13.908], [-1.618, 5.957, 13.908], [0.002, 2.482, 13.922], [0.002, 7.707, 13.921], [0.002, 10.305, 15.462], [0.002, 5.079, 15.463], [-1.618, 6.827, 15.474], [1.62, 6.827, 15.474], [1.62, 3.343, 15.478], [-1.618, 3.343, 15.478], [0.002, 7.697, 17.037], [0.002, 2.471, 17.035], [-1.62, 4.214, 17.042], [1.62, 4.214, 17.042], [-1.62, 5.952, 17.038], [1.62, 5.952, 17.038], [0.001, 5.083, 18.613], [0.001, 10.309, 18.615], [1.618, 6.825, 18.6], [-1.618, 6.825, 18.6], [-1.619, 3.343, 18.606], [1.62, 3.343, 18.606]]}, "structure_relaxed_in_r2scan": {"lattice_angstrom": [[3.239, 5.226, 0.0], [-3.239, 5.226, 0.0], [0.005, -3.158, 36.543]], "species": ["Ta", "Ta", "B", "B", "B", "B", "B", "B", "B", "B", "Ta", "Ta", "Ta", "Ta", "O", "Zn", "Zn", "O", "O", "O", "O", "Zn", "Zn", "Zn", "O", "O", "Zn", "O", "O", "Zn", "Zn", "O", "O", "Zn", "Zn", "Zn", "O", "Zn", "O", "Zn", "O", "Zn", "O", "Zn", "O", "Zn", "O", "Zn", "O", "Zn", "O", "Zn", "O", "Zn", "O", "Zn", "O", "Zn", "O", "Zn", "O", "Zn", "O", "Zn", "O", "Zn", "O", "O", "O", "Zn", "Zn", "Zn", "Zn", "O", "O", "O", "O", "Zn", "Zn", "B", "B", "Ta", "Ta", "Ta", "Ta", "B", "B", "B", "B", "B", "B", "B", "B", "Ta", "Ta", "Ta", "Ta", "B", "B", "B", "B", "Ta", "Ta", "B", "B", "B", "B", "Ta", "Ta", "B", "B", "B", "B"], "cartesian_positions_angstrom": [[-0.004, 5.632, -16.401], [-0.004, 0.412, -16.404], [1.62, 3.878, -16.394], [-1.628, 3.878, -16.394], [-1.621, 7.392, -16.372], [1.613, 7.392, -16.372], [1.615, 4.77, -14.87], [-1.623, 4.77, -14.87], [-1.618, 6.506, -14.826], [1.61, 6.506, -14.826], [-0.004, 8.246, -14.832], [-0.004, 3.029, -14.826], [-0.004, 5.605, -13.403], [-0.004, 0.318, -13.399], [-0.004, 8.72, -12.726], [-1.347, 2.8, -12.228], [1.339, 2.8, -12.228], [-1.56, 5.861, -12.036], [1.552, 5.861, -12.035], [-1.58, 3.214, -10.292], [1.574, 3.214, -10.292], [1.604, 5.18, -10.184], [-1.61, 5.18, -10.184], [-0.003, 7.828, -9.417], [-0.003, 0.594, -9.313], [-0.003, 5.854, -9.296], [-0.003, 2.571, -9.308], [-0.002, 8.444, -7.512], [-0.002, 3.234, -7.458], [-0.002, 10.418, -7.438], [-0.002, 5.214, -7.435], [-1.626, 5.85, -6.527], [1.623, 5.85, -6.527], [-1.61, 7.828, -6.544], [1.608, 7.828, -6.544], [1.62, 5.225, -4.658], [1.621, 3.246, -4.677], [-1.62, 5.225, -4.658], [-1.622, 3.246, -4.677], [0.0, 2.62, -3.74], [0.0, 0.64, -3.74], [0.0, 7.846, -3.74], [0.0, 5.866, -3.74], [0.0, 0.008, -1.87], [0.0, 8.479, -1.87], [0.0, 5.233, -1.87], [0.0, 3.253, -1.87], [1.619, 2.62, -0.935], [-1.619, 5.866, -0.935], [-1.619, 2.62, -0.935], [1.619, 5.866, -0.935], [-1.619, 5.233, 0.935], [-1.619, 3.253, 0.935], [1.619, 5.233, 0.935], [1.619, 3.253, 0.935], [0.0, 7.846, 1.87], [0.0, 5.866, 1.87], [0.0, 2.62, 1.87], [0.0, 0.64, 1.87], [0.0, 5.233, 3.74], [0.0, 3.253, 3.74], [0.0, 0.008, 3.74], [0.0, 8.479, 3.74], [-1.619, 2.602, 4.643], [1.619, 5.849, 4.694], [1.619, 2.602, 4.643], [-1.619, 5.849, 4.694], [1.62, 3.245, 6.49], [-1.619, 3.245, 6.49], [1.62, 5.216, 6.585], [-1.618, 5.216, 6.585], [0.001, 7.813, 7.376], [0.001, 2.589, 7.377], [0.001, 0.628, 7.535], [0.001, 5.854, 7.536], [0.002, 8.615, 9.145], [0.002, 3.389, 9.145], [0.001, 0.12, 9.463], [0.001, 5.343, 9.467], [1.62, 6.102, 10.816], [-1.617, 6.102, 10.816], [0.001, 2.571, 10.844], [0.001, 7.796, 10.842], [0.001, 5.134, 12.368], [0.001, 10.365, 12.363], [-1.617, 6.873, 12.351], [1.619, 6.873, 12.351], [1.62, 3.379, 12.359], [-1.618, 3.379, 12.359], [-1.619, 4.228, 13.902], [1.622, 4.228, 13.902], [1.623, 5.964, 13.915], [-1.62, 5.964, 13.915], [0.001, 2.482, 13.947], [0.001, 7.706, 13.948], [0.001, 10.315, 15.466], [0.001, 5.09, 15.477], [-1.619, 6.836, 15.474], [1.622, 6.836, 15.474], [1.618, 3.359, 15.481], [-1.616, 3.359, 15.481], [0.001, 7.708, 17.021], [0.001, 2.476, 17.028], [-1.62, 4.224, 17.025], [1.623, 4.224, 17.025], [-1.622, 5.958, 17.025], [1.624, 5.958, 17.025], [0.001, 5.095, 18.588], [0.001, 10.322, 18.598], [1.616, 6.829, 18.586], [-1.613, 6.829, 18.586], [-1.618, 3.35, 18.583], [1.621, 3.35, 18.583]]}}], "notes_on_the_results": {"notes": ["at electron barriers under 0.37 eV the Fermi level is inside r²SCAN's own conduction band, whose electrons may hold the barrier up", "the search could add or remove atoms at the chemical potentials given, as if from a reservoir, and the interface energy includes what that gained; had the two crystals been their only source, with pure elements left over, the same cells would give 1.28 J/m², or less if those elements reacted in turn"]}, "run_times": ["structure search with the learned potential PET-MAD, 2 runs (113 to 118 atoms): 519 to 614 s each on 16 vCPUs (AMD EPYC).", "r²SCAN relaxation in our DFT code (113 atoms): 62 s on 16 vCPUs (AMD EPYC).", "r²SCAN single point in our DFT code (113 atoms): 470 s on 16 vCPUs (AMD EPYC)."]}